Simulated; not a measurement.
{"formula": "CsHSeO4", "space_group": "P2_1/c", "property": "Seebeck coefficient against doping and temperature", "of": {"carriers": "electrons"}, "method": {"name": "Boltzmann equation at a constant relaxation time, on HSE06's bands with spin–orbit coupling, as our own script fitted them to its levels and r²SCAN's", "program": "The DFT code and BoltzTraP2 26.3.1", "known_error": "In our only tests with gaps over 1 eV in r²SCAN, on three oxides and TiCoSb, whose gaps reach 2.2 eV, it fell short of all 14 measured coefficients, typically by a third. Our checks add no k-points between the lines that a note describes, so a value can occasionally be off by several times what they show, above all where many bands cross near an edge, as in a supercell."}, "notes": ["Each mass is that of one parabolic band with as many electrons and the same conductivity or Seebeck coefficient.", "The values without an axis are for grains of all orientations side by side. In so low a symmetry the axes are the conductivity's principal ones, which are found anew at each doping and temperature.", "While one sign of carrier conducts, the coefficient depends on how the relaxation time changes with energy, and not on its length. The second set of values has scattering in proportion to the density of states, which in doped crystals missed measurements by more, nearly always falling short, and sometimes had the wrong sign.", "The highest power factor is sought among the dopings of 10¹⁷ to 10²¹ per cm³ that give the coefficient the carriers' own sign, and leave the Fermi level within 0.5 eV of the gap.", "Doping only moves the Fermi level in the static crystal's bands, which is crude at 10²¹ per cm³. Phonon drag and polarons are left out, and whether the crystal can be so doped or so heated isn't calculated.", "The remaining notes are on the crystal's structure and ground state.", "The gap in r²SCAN is typically 20 to 30% too narrow, by our tests."], "caution": "Some of these results are doubtful; see the notes after them.", "structure": {"cell": {"a": 8.008, "b": 8.534, "c": 7.765, "beta": 111.24}, "sites": [["Cs", "4e", 0.2082, 0.1285, 0.2075], ["H", "4e", 0.3915, 0.7065, 0.9656], ["Se", "4e", 0.2548, 0.627, 0.2237], ["O", "4e", 0.1097, 0.734, 0.6396], ["O", "4e", 0.1779, 0.0177, 0.8078], ["O", "4e", 0.3516, 0.5671, 0.0817], ["O", "4e", 0.4358, 0.7097, 0.4003]], "relaxed_in": "r²SCAN", "starting_structure": "a calculated one from the Materials Project"}, "values": {"net_doping_per_cm3": [1e+18, 1e+19, 1e+20, 1e+21], "seebeck_coefficient_microvolt_per_K": {"300 K": [-416, -224, -74, null], "600 K": [-506, -310, -133, null], "900 K": [-560, -363, -177, null]}, "seebeck_coefficient_with_scattering_by_density_of_states_microvolt_per_K": {"300 K": [-371, -182, -47, null], "600 K": [-457, -262, -92, null], "900 K": [-507, -310, -128, null]}, "seebeck_coefficient_by_axis_microvolt_per_K": {"best conducting": {"300 K": [-416, -224, -74, null], "600 K": [-506, -310, -134, null], "900 K": [-560, -363, -178, null]}, "second": {"300 K": [-416, -224, -74, null], "600 K": [-506, -310, -133, null], "900 K": [-560, -363, -177, null]}, "third": {"300 K": [-416, -224, -74, null], "600 K": [-506, -310, -133, null], "900 K": [-559, -362, -176, null]}}, "conductivity_over_relaxation_time_1e18_per_ohm_m_s": {"300 K": [0.05, 0.5, 4.7, null], "600 K": [0.048, 0.48, 4.6, null], "900 K": [0.046, 0.46, 4.4, null]}, "conductivity_over_relaxation_time_by_axis_1e18_per_ohm_m_s": {"best conducting": {"300 K": [0.052, 0.52, 4.9, null], "600 K": [0.05, 0.5, 4.8, null], "900 K": [0.048, 0.48, 4.6, null]}, "second": {"300 K": [0.049, 0.49, 4.6, null], "600 K": [0.047, 0.47, 4.5, null], "900 K": [0.045, 0.45, 4.3, null]}, "third": {"300 K": [0.049, 0.49, 4.6, null], "600 K": [0.047, 0.47, 4.5, null], "900 K": [0.045, 0.45, 4.3, null]}}, "fermi_level_above_the_conduction_band_bottom_eV": {"300 K": [-0.06, 0.01, 0.13, null], "600 K": [-0.17, -0.05, 0.12, null], "900 K": [-0.31, -0.13, 0.09, null]}, "conductivity_mass_in_electron_masses": {"300 K": [0.56, 0.56, 0.59, null], "600 K": [0.59, 0.59, 0.61, null], "900 K": [0.61, 0.62, 0.64, null]}, "seebeck_mass_in_electron_masses": {"300 K": [0.55, 0.55, 0.55, null], "600 K": [0.55, 0.55, 0.56, null], "900 K": [0.56, 0.56, 0.56, null]}, "highest_power_factor_over_relaxation_time_1e10_W_per_m_K2_s": {"300 K": 3.0, "600 K": 8.2, "900 K": 14}, "doping_at_that_power_factor_per_cm3": {"300 K": 4e+19, "600 K": 1e+20, "900 K": 2e+20}, "seebeck_coefficient_at_that_power_factor_microvolt_per_K": {"300 K": -132, "600 K": -136, "900 K": -142}, "gap_of_these_bands_eV": 5.97}, "ground_state": {"method": "r²SCAN", "program": "dft", "energy_above_hull_meV_per_atom": 0, "magnetic_order": "none"}, "notes_on_the_results": {"notes": ["The bands are r²SCAN's, corrected by a fit to HSE06's own levels at 36 k-points. Near the edges the fit misses a point that is left out of it by about 1 meV, on average.", "The bands have a gap of 5.97 eV, against a gap of 4.70 eV in r²SCAN with spin–orbit coupling.", "Within 0.3 eV of their bottom, the conduction bands have minima at Γ (one valley).", "The sums count the calculated bands' states within 1.2 eV of the band edges, with BoltzTraP2's limit on the Fermi function's argument (fd._FD_XMAX) set to 60. For the second set, our script finds the mean squared velocity at each energy in bins of 0.005 meV, on up to eight randomly shifted k-meshes.", "BoltzTraP2 interpolated the bands from 340 k-points that symmetry leaves distinct, and misses further points near the edges by about 1 meV. The crystal's lattice planes lie up to 8.5 Å apart, so each k-point near a band edge was put on a line of 12 across the zone, at right angles to those planes. As a check, the sums were repeated with lines of half as many, and with a Fourier series that is smoother from one line to the next, each time with other random shifts. That changes the given tables of Seebeck coefficients and conductivities by 4% or less, with a coefficient's size taken as at least 86 μV/K and at most 500.", "A null Seebeck coefficient at one doping is where the Fermi level would lie over 0.5 eV beyond the gap, which wasn't calculated."]}, "run_times": {"this_property": ["r²SCAN+SOC single point with band energies, 5 runs (28 atoms, 3×3×3 k-mesh): from 27 s (bands at 6 k-points) to 1.7 min (bands at 74 k-points) on 16 vCPUs (Intel Xeon), summing to 5.7 min.", "Gaussian-process model of a hybrid's correction to the bands, 3 runs: 1 s each on 4 vCPUs (AMD EPYC), summing to 3 s.", "HSE06+SOC single point with band energies, 4 runs (28 atoms, 8 k-points, light settings): from 1.8 min (bands at 6 k-points) to 4.2 min (bands at 9 k-points) on 32 vCPUs (Intel Xeon), summing to 12 min.", "r²SCAN+SOC single point with band energies, 3 runs (28 atoms, 3×3×3 k-mesh): from 69 s (bands at 80 k-points) to 6.2 min (bands at 79 k-points) on 16 vCPUs (Intel Xeon), summing to 10 min.", "BoltzTraP2, band interpolation and Boltzmann transport, 3 runs (28 atoms, 23 bands): from 20 s (340 irreducible k-points) to 24 s (232 irreducible k-points) on 4 vCPUs (AMD EPYC), summing to 67 s.", "BoltzTraP2, band interpolation and search for valleys (28 atoms, 23 bands, 107 irreducible k-points): 3 s on 4 vCPUs (AMD EPYC).", "Together these used 11 vCPU-hours."]}}